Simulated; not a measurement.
{"formula": "Nd3Ni13B2", "space_group": "P6/mmm", "property": "relaxed structure and ground state", "method": {"name": "r²SCAN+D4", "program": "our DFT code", "in_general": "The crystal is relaxed with density functional theory in our DFT code, a plane-wave PAW code, using r²SCAN+D4, with spin. That is r²SCAN, a meta-GGA functional, with the D4 correction for dispersion forces. DFT starts from a learned potential's guess (PET-MAD or PET-OMat) where that lies near the starting structure, and from the starting structure too where the guess goes far. A few collinear magnetic orders are tried wherever a moment survives, and the relaxation keeps the starting symmetry unless such an order lowers it. All this is at 0 K, for perfectly ordered crystals, without zero-point energy, spin–orbit coupling or a Hubbard U. D4 adds an attraction between pairs of atoms, whose strength goes by their elements, their numbers of neighbours and their estimated charges, and a term for triples. For many elements the pairs' strength can change abruptly with the number of neighbours, which put steps of up to 40 meV per atom in the energies of their measured crystals as we scaled the cells. Such steps turned up with Be, Na, Mg, K, Ca, Cr, Mn, Fe, Co, Ni, Rb, Sr, Tc, Ru, Pd, In, Sn, Cs, Ba, Eu, Re, Os, Tl and Pb, though seldom with some of them. Smaller ones, of up to about 7 meV per atom, also turned up with some of the other elements, most often Mo and W.", "caveats": ["In our tests, without D4, r²SCAN made most magnetic metals' net moments too large, a few by over half. A weak moment can be several times too large, and even a large one may not be real.", "Holding 4f in the core leaves false steps in formation energy. Beyond La's own error against measurement, our sesquioxides in plain r²SCAN are bound too weakly by 0.4 eV for each Pr, 0.25 for Nd and 0.1 for Sm, and too strongly by up to 0.1 for Tb to Er and 0.2 for Tm.", "The steps are smaller in alloys. The energy above competing phases mostly cancels these steps. A frozen 4f shell overstates the lanthanides' contraction. In our r²SCAN tests against measured cells, insulators' volumes were typically 2% too large with Pr or Nd and 1 to 2% too small with Dy to Tm, against 0.5% too large with Y, La or Lu.", "Our PAW files hold the 4f electrons of Nd in the core, as those of a trivalent ion, so its 4f moments and levels are left out unless a method treats that shell by name."]}, "notes": ["Nd is calculated as trivalent, with its 4f electrons held in the core, so their moment and levels are left out. Its PAW file is pslibrary's, regenerated by Quantum ESPRESSO 7.5's atomic code with an added f projector that was set by agreement with VASP.", "Holding 4f in the core leaves false steps in formation energy. Beyond La's own error against measurement, our sesquioxides in plain r²SCAN are bound too weakly by 0.4 eV for each Pr, 0.25 for Nd and 0.1 for Sm, and too strongly by up to 0.1 for Tb to Er and 0.2 for Tm. Gd's and Lu's, with 4f in the valence, are 0.15 and 0.2 too weak on that scale. The steps are smaller in alloys. The energy above competing phases mostly cancels these steps. A frozen 4f shell overstates the lanthanides' contraction. In our r²SCAN tests against measured cells, insulators' volumes were typically 2% too large with Pr or Nd and 1 to 2% too small with Dy to Tm, against 0.5% too large with Y, La or Lu.", "In our tests, without D4, r²SCAN made most magnetic metals' net moments too large, a few by over half. A weak moment can be several times too large, and even a large one may not be real.", "The dispersion term of r²SCAN+D4 can change abruptly with an atom's number of neighbours. As we scaled measured crystals' cells, this put steps of up to 12 meV per atom in the energies of some with Ni. We didn't check this crystal or its elements' references for such a step. One could make its cell and energy wrong."], "structure": {"cell": {"a": 4.977, "c": 10.801}, "sites": [["Nd", "1a", 0, 0, 0], ["Nd", "2e", 0, 0, 0.3275], ["Ni", "3g", 0.5, 0, 0.5], ["Ni", "4h", "1/3", "2/3", 0.3195], ["Ni", "6i", 0.5, 0, 0.1331], ["B", "2c", "1/3", "2/3", 0]], "relaxed_in": "r²SCAN+D4", "starting_structure": "a measured one from the Crystallography Open Database", "before_relaxation": {"space_group": "P6/mmm", "cell": {"a": 5.005, "c": 10.904}, "sites": [["Nd", "1a", 0, 0, 0], ["Nd", "2e", 0, 0, 0.328], ["Ni", "3g", 0.5, 0, 0.5], ["Ni", "4h", "1/3", "2/3", 0.323], ["Ni", "6i", 0.5, 0, 0.134], ["B", "2c", "1/3", "2/3", 0]]}}, "values": {"volume_Å3_per_atom": 12.87, "density_g_per_cm3": 8.72, "formation_energy_eV_per_atom": -0.343, "band_gap_eV": 0.0, "magnetic_order_without_4f_moments": "antiferromagnetic", "net_spin_moment_without_4f_moments_μB_per_formula_unit": 0.0, "largest_atomic_spin_moment_without_4f_moments_μB": 0.48}, "measured": ["Measured at an unlisted temperature: a = 5.005 Å and c = 10.904 Å (Dopovidi Akademii Nauk Ukrains'koi RSR, Seriya A: Fiziko-Matematichni Ta Tekhnichni Nauki 43, 87, 1981; COD 1510785). The relaxed volume is 2.0% smaller. In the measured cell, the relaxed fractional coordinates put every atom within 0.04 Å of its measured place."], "notes_on_the_results": {"notes": ["Relaxed Nd₃Ni₁₃B₂: space group P6/mmm, 18 atoms in the primitive cell, 12.87 Å³ per atom, 8.72 g/cm³", "Neighbours: Nd1 has 6 B at 2.87 Å, 12 Ni at 2.87 Å and 2 Nd at 3.54 Å. Nd2 has 18 Ni (6 at 2.88, 6 at 3.11 and 6 at 3.26 Å) and 2 Nd at 3.54 and 3.73 Å. Ni1 has 8 Ni (4 at 2.42 and 4 at 2.49 Å) and 4 Nd at 3.11 Å [icosahedron]. Ni2 has 9 Ni (3 at 2.42, 3 at 2.47 and 3 at 2.87 Å) and 3 Nd at 2.88 Å. Ni3 has 2 B at 2.03 Å (90° apart), 6 Ni (2 at 2.47 and 4 at 2.49 Å) and 4 Nd (2 at 2.87 and 2 at 3.26 Å) [1 more Ni at 2.88 Å]. B has 6 Ni at 2.03 Å and 3 Nd at 2.87 Å [BNi₆Nd₃ tricapped trigonal prism].", "Formation energy: −0.343 eV per atom, from double hcp Nd (space group P6_3/mmc), ferromagnetic fcc Ni (space group Fm-3m) and α-rhombohedral B (space group R-3m).", "Magnetism: undecided, since the lowest states are too close to rank with confidence. One has a net moment of 2.0 μB per formula unit, and the results here are for another, which is antiferromagnetic, with no net moment. Spins are parallel out to 6.58 Å, and opposed in all of the Ni2–Ni2 pairs at 6.90 Å and in none at 6.94 Å. The spins form (001) layers 1.9 to 6.9 Å apart, three up and three down. The moments within atomic spheres, whose radii are about 0.4 of each atom's shortest bond and so grow with it, are Nd2 ±0.05, Ni1 ±0.48, Ni2 ±0.29, Ni3 ±0.10 μB. DFT often gives a metal weak moments that the real one lacks, so these may not be real. Nd's 4f moment is left out, since its 4f electrons are held in the core.", "This is the lowest state found from 22 collinear starts. On the structure relaxed from parallel spins, rougher runs with fewer k-points give the states these energies in meV per magnetic atom, by the share of pairs that are opposed: this order (none of Ni1–Ni1 at 4.98 Å, all of Ni2–Ni2 at 6.90 Å and none at 6.94 Å), −1.5; parallel, 0; 2/3 of Ni1–Ni1 at 4.98 Å (0.4 μB on only 1/7 of the Ni), +16.9. With the full k-points, and relaxed only where that promised a gain, this state lies 2.6 meV per magnetic atom below parallel spins. Relaxing this order promised next to no gain, so its structure is the one to which the parallel start relaxed. The list leaves out the state without moments, which lies at +20. The atoms that count as magnetic here are 54% of the Ni.", "Band gap (r²SCAN+D4): none, so it is a metal. The density of states at the Fermi level, averaged over about 0.1 eV, is 0.51 per eV per atom."]}, "run_times": {"this_calculation": ["The learned potential PET-OMat, first guess at the structure, which DFT may not use (18 atoms): 7 s on 4 vCPUs (AMD EPYC).", "Our DFT code, r²SCAN+D4 single point, 8 runs (18 atoms): from 13 s (196 k-points, light settings) to 43 s (196 k-points, spin-polarised, light settings) on 4 vCPUs (AMD EPYC), summing to 3.6 min.", "Our DFT code, r²SCAN+D4 single point, 8 runs (spin-polarised): from 11 s (18 atoms, 196 k-points, light settings) to 57 s (36 atoms, 300 k-points) on 16 vCPUs, summing to 3.3 min.", "Our DFT code, r²SCAN+D4 relaxation (18 atoms, 256 k-points, spin-polarised, 5 steps): 14 s on 16 vCPUs (AMD EPYC).", "Our DFT code, r²SCAN+D4 single point, 11 runs (spin-polarised, light settings): from 49 s (36 atoms, 98 k-points) to 3.5 min (36 atoms, 96 k-points) on 16 vCPUs, summing to 17 min.", "Our DFT code, r²SCAN+D4 single point with band energies (36 atoms, 300 k-points, bands at 66 k-points, spin-polarised): 1.7 min on 16 vCPUs (Intel Xeon).", "Together these used 6.1 vCPU-hours."]}}